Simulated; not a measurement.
{"series": "added X (13.1 per nm², or 3/2 for each (1×1) cell of the unreconstructed face), on bare Ru(10-10)", "what_changes": "the halogen X", "about": "These values are gathered from the members' own records, and the series may have further members that aren't given here. A pair of members is compared in the methods that have both. The methods disagree on it if two put it in opposite orders, each by more than any stated margin, and it's otherwise too close to tell if one is within that margin. Signs are counted likewise. A percentage is null where the mean size is within the margin. Agreement between methods doesn't show that they're right.", "quantities": [{"quantity": "the mean energy of 1/2 X₂(g) → X(surface), in eV", "methods_and_checks": ["r²SCAN+rVV10, on the lowest structures that a search on learned potentials and DFT's relaxations found. A mean or a change counts from the starting surface. RPBE and rev-vdW-DF2 are single points on the r²SCAN+rVV10 structures and lattice, and of those only rev-vdW-DF2 has dispersion. The cell keeps the untreated lattice, so a modified layer can be strained. Energies have no zero-point, thermal or spin–orbit terms, and none is a barrier. Against measurements, r²SCAN+rVV10 overbound atoms on metals by a mean 12% of their bonds (28% for halogens), where RPBE erred by 5%, and its shifts of levels were off by 38%. Both missed our marks."], "members": [{"member": "F", "note": "The added atoms lie on the surface, and break none of its back bonds. Its own record lists a doubt.", "r²SCAN+rVV10": -3.25, "RPBE": -2.59, "rev-vdW-DF2": -2.99}, {"member": "Cl", "note": "Back bonds broken in the cell: 8. Added atoms that lie beneath a neighbour: 1. Atoms other than H, N, O, S and halogens that lie over 1.2 Å from the starting places that they best match: 1 Ru (up to 4.6 Å; 1 lifted by over 1.5 Å, and at most 4.3). A lifted Ru is in a nearly free RuCl₄ molecule, as its one bond to the rest is 2.77 Å long, against 2.27 for its shortest. Its own record lists a doubt.", "r²SCAN+rVV10": -1.92, "RPBE": -1.27, "rev-vdW-DF2": -1.7}, {"member": "Br", "note": "Back bonds broken in the cell: 8. Added atoms that lie beneath a neighbour: 1. Atoms other than H, N, O, S and halogens that lie over 1.2 Å from the starting places that they best match: 1 Ru (up to 7.3 Å; 1 lifted by over 1.5 Å, and at most 4.9). A lifted Ru is in a nearly free RuBr₄ molecule, as its one bond to the rest is 2.91 Å long, against 2.35 for its shortest. DFT also reached a lower structure, which doesn't count, as RuBr₄ had come off it. The lowest that doesn't count lies 0.38 eV a cell below this one (2% of the first reaction's size). Its own record lists a doubt.", "r²SCAN+rVV10": -1.68, "RPBE": -1.0, "rev-vdW-DF2": -1.49}, {"member": "I", "note": "Back bonds broken in the cell: 8. Added atoms that lie beneath a neighbour: 1. Atoms other than H, N, O, S and halogens that lie over 1.2 Å from the starting places that they best match: 1 Ru (up to 5.1 Å; 1 lifted by over 1.5 Å, and at most 4.8). Of the added I, 5 pairs lie only 3.24 to 3.33 Å apart, against 2.67 in I₂(g). That is beyond our limit for a bond, and they may be partly bonded or only crowded. Its own record lists a doubt.", "r²SCAN+rVV10": -1.36, "RPBE": -0.6, "rev-vdW-DF2": -1.21}], "agreement": {"margin": 0.03, "all methods": {"on_each_member's_sign": {"agree": 4, "disagree": 0}, "on_each_pair's_order": {"agree": 6, "disagree": 0}}, "RPBE against r²SCAN+rVV10": {"on_each_member's_sign": {"agree": 4, "disagree": 0}, "on_each_pair's_order": {"agree": 6, "disagree": 0}, "mean_difference": 0.688, "mean_absolute_difference_as_percent_of_the_mean_size": 33.5, "mean_absolute_difference_in_changes_between_members_as_percent_of_their_mean_size": 5.9}, "rev-vdW-DF2 against r²SCAN+rVV10": {"on_each_member's_sign": {"agree": 4, "disagree": 0}, "on_each_pair's_order": {"agree": 6, "disagree": 0}, "mean_difference": 0.205, "mean_absolute_difference_as_percent_of_the_mean_size": 10.0, "mean_absolute_difference_in_changes_between_members_as_percent_of_their_mean_size": 6.1}}}, {"quantity": "the change of the work function, in eV", "methods_and_checks": [{"for": ["F"], "about": "r²SCAN+rVV10, on the lowest structures that a search on learned potentials and DFT's relaxations found. A mean or a change counts from the starting surface. RPBE and rev-vdW-DF2 are single points on the r²SCAN+rVV10 structures and lattice, and of those only rev-vdW-DF2 has dispersion. The cell keeps the untreated lattice, so a modified layer can be strained. Energies have no zero-point, thermal or spin–orbit terms, and none is a barrier. Against measurements, r²SCAN+rVV10 overbound atoms on metals by a mean 12% of their bonds (28% for halogens), where RPBE erred by 5%, and its shifts of levels were off by 38%. Both missed our marks."}, {"for": ["Cl", "Br", "I"], "about": "r²SCAN+rVV10, on the lowest structures that a search on learned potentials and DFT's relaxations found. A mean or a change counts from the starting surface. RPBE and rev-vdW-DF2 are single points on the r²SCAN+rVV10 structures and lattice, and of those only rev-vdW-DF2 has dispersion. The cell keeps the untreated lattice, so a modified layer can be strained. Energies have no zero-point, thermal or spin–orbit terms, and none is a barrier. Against measurements, r²SCAN+rVV10 overbound atoms on metals by a mean 12% of their bonds (28% for halogens), where RPBE erred by 5%, and its shifts of levels were off by 38%. Both missed our marks. A rebuilt layer's shift of levels depends on the structure that its search ended in, which all the methods share. In 76 such layers a second search moved it by a mean 22% (0.24 eV) in r²SCAN+rVV10, and by up to 2 eV, with a change of sign. It moved 78 plain overlayers' shifts by a mean 4%, and seven of those by 0.05 to 0.5 eV."}], "members": [{"member": "F", "note": "Its own record lists a doubt.", "r²SCAN+rVV10": 2.03, "RPBE": 1.9, "rev-vdW-DF2": 1.84}, {"member": "Cl", "note": "Its own record lists a doubt.", "r²SCAN+rVV10": 1.44, "RPBE": 1.51, "rev-vdW-DF2": 1.35}, {"member": "Br", "note": "Its own record lists a doubt.", "RPBE": 1.16, "rev-vdW-DF2": 0.93}, {"member": "I", "note": "Its own record lists a doubt.", "r²SCAN+rVV10": 0.91, "RPBE": 0.93, "rev-vdW-DF2": 0.75}]}, {"quantity": "the energy to take off RuX₄(g), in eV", "methods_and_checks": ["r²SCAN+rVV10. Each value is one local removal from the lowest structure that a search found, with ligands from within 5 Å. What stays behind was only relaxed, so a value is an upper bound, and can jump by several eV between members with the atom that was within reach and how well its hole heals. All the methods share those structures, so their agreement doesn't make such a jump a trend in etching. None has been checked against a measurement. RPBE and rev-vdW-DF2 are single points on the r²SCAN+rVV10 structures and lattice, and of those only rev-vdW-DF2 has dispersion. The cell keeps the untreated lattice, so a modified layer can be strained. Energies have no zero-point, thermal or spin–orbit terms, and none is a barrier."], "members": [{"member": "F", "note": "Bonds cut: 8 Ru–Ru and 9 Ru–F. It had 3 of its 4 ligands, but by the net change it left 1 of those behind, and took 2 from other atoms. With the rest in its lowest known form it would be 4.80 eV in r²SCAN+rVV10, by a run with a doubt. Its own record lists a doubt.", "r²SCAN+rVV10": 5.21, "RPBE": 2.44, "rev-vdW-DF2": 4.89}, {"member": "Cl", "note": "Bonds cut: 1 Ru–Cl. It had 4 of its 4 ligands already. Its own record lists a doubt.", "r²SCAN+rVV10": 0.91, "RPBE": -0.55, "rev-vdW-DF2": 0.56}, {"member": "Br", "note": "Bonds cut: 1 Ru–Br. It had 4 of its 4 ligands already. Its own record lists a doubt.", "RPBE": -0.65, "rev-vdW-DF2": 0.51}, {"member": "I", "note": "Bonds cut: 1 Ru–I. It had 4 of its 4 ligands already. Its own record lists a doubt.", "r²SCAN+rVV10": 1.22, "RPBE": -0.78, "rev-vdW-DF2": 0.89}]}]}